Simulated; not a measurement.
{"fragment": "CH3NH", "formula": "CH4N", "face": "C49-TiSi₂(021)", "about": "Part of a network of reactions for the thermal atomic layer deposition of TiSi2 on itself. The slab was cut from the crystal at rev-vdW-DF2's lattice (a = 3.537, b = 13.585, c = 3.572 Å), and is 8.6 Å thick, with its lowest 56% of atoms held and Si outermost. In rev-vdW-DF2 it had the lowest surface energy, by only 0.1%, of 34 endings of 9 low-index faces that aren't polar, each in its smallest cell, at chemical potentials midway between those of the film's equilibria with its two neighbouring solids. In rev-vdW-DF2's tests of this slab with Cl, CO and an adatom, a finer k-mesh than the energies' moved an energy of adsorption by up to 0.010 eV (0.7%), a wider cell (where the site was the same) by 0.01 eV (0.8%), and more held layers by 0.04 eV (3.3%), where the percentages are of those energies' mean size. By rev-vdW-DF2's static energies this ending would take up more Si even at the film's Si-poor limit, so a lone fragment here binds to a face that would probably be partly covered. The solid TiSi2 of a cycle's reactions is the usual form, against which this one's static energy is -0.015 eV an atom in rev-vdW-DF2. The film is taken to be this form of the crystal, though it may grow in another, or be amorphous.", "method": "Plane-wave PAW DFT. rev-vdW-DF2 made the structures and vibrations, from starts that learned potentials proposed, and r²SCAN+rVV10, optB88-vdW and RPBE are single points on those structures. optB88-vdW is close kin to rev-vdW-DF2, so their agreement shows little, and RPBE has no dispersion, so it binds large fragments too weakly. A star marks what is adsorbed. Each fragment is alone in its cell on a clean face, where a film that grows is crowded and rough. Energies are electronic, with no zero-point energy unless they say so. The slab is Ti30Si60, with its lowest 50 atoms held, in a cell of 1.36 nm² by 25 Å, with a dipole correction. Its k-mesh is 2×2 shifted for structures and 3×3 for energies, which are extrapolated from a Gaussian smearing of 0.2 eV. Each energy had a search for lower electronic states. rev-vdW-DF2's also tested for a magnet, and the other methods have spin only where it found one. Free molecules and solids were relaxed in rev-vdW-DF2 too, in cells and meshes of their own, and each method has one cutoff for them and the slab. Atoms count as bonded within 1.22 times the sum of their covalent radii plus 0.1 Å, and hollows of different stacking aren't told apart. Wavenumbers are with the slab held still, so by the reduced mass the stretch of a bond to one of its atoms is too low, by up to about half where that atom is much the lighter.", "search": "The learned potential PET-MAD relaxed 40 starts, which were made by docking it at random sites. It then tried 16 changes to the lowest. Another learned potential relaxed 96 more starts. DFT relaxed 2 of the proposed structures.", "known_errors": ["Against 9 binding energies of H, O and small molecules on Ru, Rh and Ir, derived from measurements, the mean absolute error was 0.33 eV (29% of the mean size) in rev-vdW-DF2, 0.49 (43%) in r²SCAN+rVV10, 0.33 (29%) in optB88-vdW and 0.29 (25%) in RPBE. In rev-vdW-DF2, all of them were too strong. RPBE's error is mostly that of NH₃ and two alkanes, which it binds too weakly or not at all. In rev-vdW-DF2, 7 differences between them of over 0.2 eV (0.61 on average) were 25% off, and 100% had the right sign. So rev-vdW-DF2 missed our pass mark (0.2 eV and 25%, with differences under 50% off and 85% right in sign). Trends between faces are barely tested. No measured case had a halogen, a precursor or a large ligand, or was on Mo or a compound.", "A random 75 early fragments were searched again, about three times as hard and from another seed. In rev-vdW-DF2 that found a state over 0.1 eV lower (3% of a mean formation energy) in 6 of them, by at most 0.8 eV. The larger ones among them had had about 50 to 65 starts on PET-MAD, where later ones have 112."], "formation_energy_eV": {"reaction": "CH4(g) + NH3(g) → CH3NH* + 1.5 H2(g)", "rev-vdW-DF2": -0.49, "r²SCAN+rVV10": -0.48, "optB88-vdW": -0.52, "RPBE": 0.33, "range": "0.85 eV, 187% of their mean size (0.04 eV without RPBE)", "signs": "differ, but only by RPBE's"}, "in_rev-vdW-DF2": {"bonded": "N to 1 Si and 1 Ti", "bonds_to_the_slab_Å": {"N5–Si(s)": [1.82], "N5–Ti(s)": [2.24]}, "own_bonds_Å": {"C1–H2": 1.1, "C1–H3": 1.1, "C1–H4": 1.1, "C1–N5": 1.48, "N5–H6": 1.03}, "bader_charge_e": -0.72, "bader_charges_e": {"C1": 0.31, "H2": 0.01, "H3": 0.02, "H4": 0.03, "N5": -1.45, "H6": 0.37}, "work_function_eV": {"clean": 4.95, "with_it": 4.53}, "d_band_centre_of_the_bonded_atoms_when_clean_eV": 1.01, "largest_move_of_a_slab_atom_Å": 0.25, "wavenumbers_cm-1": "114 144 190 279 322 497 776 1016 1052 1107 1333 1400 1436 1444 2926 2996 3023 3283", "structure_Å": "C1 0.00 0.00 2.00; H2 -0.38 -0.78 2.69; H3 0.75 0.61 2.52; H4 -0.83 0.65 1.70; N5 0.61 -0.60 0.80; H6 1.41 -1.19 1.08; Ti(s) 1.41 0.53 -0.96; Si(s) -0.36 -1.52 -0.44"}, "run_times": ["a search for a fragment's poses with the learned potential PET-MAD (96 atoms): 190 s on 16 vCPUs (AMD EPYC).", "relaxations with a learned potential, and not DFT (96 atoms): 21 s on one shared H100.", "rev-vdW-DF2 relaxation of a slab, 3 runs (90 to 96 atoms): 52 to 192 s each on 16 vCPUs (AMD EPYC, Intel Xeon).", "rev-vdW-DF2 single point on a slab, with a search for lower electronic states, 3 runs (90 to 96 atoms): 31 to 944 s each on 16 vCPUs (AMD EPYC, Intel Xeon).", "r²SCAN+rVV10 single point on a slab, with a search for lower electronic states, 2 runs (90 to 96 atoms): 119 to 347 s each on 16 vCPUs (AMD EPYC, Intel Xeon).", "optB88-vdW single point on a slab, with a search for lower electronic states, 2 runs (90 to 96 atoms): 33 to 56 s each on 16 vCPUs (AMD EPYC).", "RPBE single point on a slab, with a search for lower electronic states, 2 runs (90 to 96 atoms): 43 to 44 s each on 16 vCPUs (AMD EPYC).", "rev-vdW-DF2 force constants of an adsorbate by finite differences in the DFT code (96 atoms): 458 s on 16 vCPUs (AMD EPYC)."]}